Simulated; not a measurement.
{"material": "amorphous Zr₆₃Si₂₃Ba₁₄ oxide", "family": "amorphous high-κ oxides", "design": {"base": "Zr", "second": "Ba", "second_percent": 14, "third": "Si", "third_percent": 23, "fourth": null, "fourth_percent": 0, "nitrogen": 0}, "nominal_atomic_percent": {"Ba": 4.9, "O": 65.03, "Si": 8.04, "Zr": 22.03}, "method": "One cell of this glass, which learned potentials quenched from the melt and DFT then relaxed. One cell's values scatter about the glass's. Springs kept the hot anions from pairing. So fast a quench leaves more disorder than a real glass has, and the composition may really crystallise or unmix. VASP then calculated the cells in r²SCAN+rVV10 at one k-point, without spin. A cell counts as relaxed if no force is over 0.15 eV/Å. A learned potential proposes how the ions follow a strain or a field, and directions in which it slides are pinned. That can leave one cell's modulus a fifth too high. The moduli are Voigt's averages, an upper bound. Neighbours are counted within 1.32 times the cation's usual distance to its three nearest anions, and their means are over the cations. The mean bond length averages each kind of bond's median. The formation energy is from the elements' crystals and molecules, whose runs had their own cutoff and k-meshes, with no correction. The electrons' responses are plain r²SCAN's. The spectrum is of independent electrons on a finer mesh, with the empty bands raised by HSE06's shift. Tauc's line is fitted where α is 30,000 to 200,000 per cm, and no gap is given where it ends well below the cells' lowest transitions. The index is at 633 nm, from ε∞ in a finite field, with that spectrum's dispersion.", "check_against_measurements": {"summary": "Against measurements on dense films and bulk glasses of oxides and oxynitrides, this method's mean error, and its root-mean-square error in a change, were: density 1% low and 5% (45 cases); Young's modulus 18% low and 21% (29 cases); index 1% high and 3% (34 cases); dielectric constant κ 3% low and 37% (76 cases); Tauc gap 13% low and 23% (31 cases, and 1 with no value). Over amorphous materials of all sorts, they were 1% high and 2% for 50 bond lengths, and 1% high and 13% for 53 coordination numbers. No formation energy or thermal conductivity was compared.", "properties": {"density": {"bar": "met", "least_change_taken_as_resolved": "12%"}, "Young's modulus": {"bar": "missed, with an error in a change of 21% (23% among films), against a bar of 11% and 64% for predicting no change", "least_change_taken_as_resolved": "26%"}, "refractive index": {"bar": "missed, with an error in a change of 4.1% among films, against a bar of 3.5% and 19% for predicting no change", "least_change_taken_as_resolved": "7%"}, "dielectric constant κ": {"bar": "missed, with an error in a change of 37% (45% among films), against a bar of 15% and 90% for predicting no change", "least_change_taken_as_resolved": "57%"}, "Tauc gap": {"bar": "missed, with an error in a change of 23%, against a bar of 9% and 39% for predicting no change", "least_change_taken_as_resolved": "26%"}, "mean bond length": {"bar": "missed, with an error in a change of 2.7% among films, against a bar of 2% and 22% for predicting no change", "least_change_taken_as_resolved": "4%"}, "mean coordination number": {"bar": "missed, with an error in a change of 13% (15% among films), against a bar of 10% and 69% for predicting no change", "least_change_taken_as_resolved": "17%"}}}, "known_limit": "In the comparison with measurements, five of nine films with much La or Zr had a calculated κ of 1.6 to 1.8 times the measured one, though two of LaLuO₃ had a third too little. So a rise in κ that comes from adding either may not be real.", "atoms_in_the_cell": {"Ba": 5, "O": 65, "Si": 8, "Zr": 22}, "density_g_per_cm3": 4.905, "youngs_modulus_gpa": 113.458, "mean_coordination": 6.286, "mean_bond_length_angstrom": 2.218, "formation_energy_ev_per_atom": -3.482, "bulk_modulus_gpa": 96.299, "shear_modulus_gpa": 43.516, "failures": [], "structure_from_the_learned_potential": {"cubic_cell_side_angstrom": 11.056, "positions_angstrom": {"Ba": [[2.87, 3.886, 7.791], [1.553, 0.413, 8.638], [8.002, 7.702, 10.319], [8.406, 9.065, 6.151], [1.732, 8.21, 5.438]], "O": [[5.338, 2.296, 8.022], [2.405, 1.578, 1.734], [8.865, 9.305, 1.216], [0.91, 7.48, 0.925], [10.294, 9.817, 9.251], [6.146, 8.336, 7.466], [7.206, 6.049, 2.41], [5.591, 0.624, 2.516], [6.095, 0.499, 5.042], [6.988, 3.022, 1.848], [9.308, 0.461, 5.18], [7.807, 2.994, 4.857], [6.202, 10.883, 7.804], [0.435, 0.578, 3.359], [10.919, 2.278, 7.59], [0.403, 4.746, 1.76], [6.096, 6.065, 10.907], [8.345, 1.816, 7.907], [2.857, 2.273, 9.888], [9.626, 6.373, 1.064], [2.267, 5.989, 3.465], [7.962, 2.523, 10.373], [3.535, 8.133, 11.034], [0.727, 10.953, 5.725], [10.839, 8.028, 7.295], [4.833, 8.175, 4.783], [4.368, 9.517, 9.144], [10.953, 2.871, 4.918], [1.617, 8.786, 2.867], [4.553, 6.173, 2.368], [3.41, 10.725, 0.319], [10.816, 6.842, 3.639], [4.02, 5.362, 5.618], [3.573, 7.568, 7.29], [9.285, 3.715, 0.985], [1.534, 5.975, 8.728], [3.056, 0.052, 3.954], [7.145, 4.749, 8.928], [8.581, 1.033, 1.42], [10.572, 7.217, 9.658], [4.269, 3.473, 1.992], [5.844, 9.234, 0.279], [1.662, 8.754, 9.021], [7.043, 7.042, 4.792], [2.107, 3.514, 4.177], [9.437, 4.73, 3.403], [4.183, 8.849, 2.463], [4.198, 10.206, 6.53], [0.332, 10.155, 1.031], [2.617, 5.867, 0.033], [2.759, 1.594, 6.532], [10.625, 1.433, 10.305], [8.594, 6.636, 7.745], [10.208, 9.376, 4.072], [4.669, 5.703, 8.679], [5.261, 3.763, 10.607], [5.698, 0.962, 10.939], [6.719, 9.447, 3.018], [5.905, 4.358, 3.701], [0.55, 5.511, 6.06], [7.852, 10.759, 10.257], [10.533, 4.623, 9.482], [6.736, 5.208, 6.383], [4.558, 2.559, 4.855], [9.143, 4.309, 7.127]], "Si": [[5.179, 9.612, 7.713], [4.342, 9.519, 10.81], [7.838, 5.211, 7.544], [5.725, 5.029, 9.704], [0.082, 8.511, 8.838], [9.842, 4.971, 1.83], [8.213, 2.53, 0.914], [10.655, 10.848, 4.534]], "Zr": [[4.783, 1.221, 6.493], [10.652, 5.912, 7.776], [5.18, 6.808, 6.31], [1.774, 1.578, 4.745], [3.886, 1.984, 0.407], [5.987, 7.597, 3.071], [7.61, 5.109, 4.319], [5.781, 4.736, 1.443], [9.432, 2.289, 6.061], [1.982, 10.762, 2.009], [10.609, 8.267, 2.27], [9.781, 2.761, 9.131], [6.761, 1.26, 9.188], [0.505, 4.938, 4.112], [4.854, 10.201, 3.975], [3.064, 7.194, 9.209], [6.189, 2.191, 3.767], [6.927, 10.655, 1.216], [0.651, 5.796, 10.904], [9.796, 10.8, 11.03], [2.774, 7.336, 1.852], [3.755, 4.55, 3.81]]}}, "structure_relaxed_by_dft": {"cubic_cell_side_angstrom": 11.025, "positions_angstrom": {"Ba": [[2.889, 3.9, 8.016], [1.546, 0.42, 8.739], [7.983, 7.783, 10.219], [8.457, 9.085, 6.196], [1.73, 8.044, 5.591]], "O": [[5.416, 2.336, 8.029], [2.408, 1.539, 1.697], [8.852, 9.271, 1.285], [1.05, 7.303, 1.032], [10.226, 9.71, 9.373], [6.262, 8.362, 7.338], [7.268, 6.043, 2.394], [5.515, 0.717, 2.532], [6.088, 0.59, 5.072], [6.959, 3.092, 1.821], [9.261, 0.432, 5.094], [7.788, 3.015, 4.851], [5.809, 10.791, 7.927], [0.46, 0.518, 3.368], [10.863, 2.155, 7.563], [0.36, 4.649, 1.715], [6.089, 6.14, 10.898], [8.338, 1.622, 7.866], [2.892, 2.229, 9.92], [9.61, 6.372, 0.976], [2.235, 5.948, 3.49], [7.908, 2.486, 10.27], [3.463, 7.955, 0.093], [0.672, 10.823, 5.743], [10.727, 8.085, 7.301], [4.832, 8.108, 4.62], [4.358, 9.209, 9.201], [10.891, 2.813, 4.916], [1.502, 8.75, 3.05], [4.58, 6.311, 2.385], [3.393, 10.653, 0.241], [10.64, 6.68, 3.487], [3.966, 5.495, 5.68], [3.879, 7.941, 7.234], [9.213, 3.784, 0.797], [1.707, 6.29, 7.931], [3.051, 0.207, 4.011], [7.142, 4.774, 8.961], [8.535, 1.085, 1.406], [10.722, 7.104, 9.625], [4.231, 3.544, 2.037], [5.784, 9.136, 0.436], [1.674, 8.807, 8.962], [7.086, 7.047, 4.772], [2.112, 3.458, 4.201], [9.369, 4.54, 3.294], [3.9, 9.205, 2.44], [4.205, 10.174, 6.286], [0.415, 10.062, 1.036], [2.494, 5.638, 10.359], [2.732, 1.6, 6.631], [10.583, 1.432, 10.303], [8.627, 6.583, 7.743], [10.109, 9.279, 4.049], [4.757, 5.829, 8.576], [5.166, 3.872, 10.591], [5.732, 0.981, 10.964], [6.648, 9.529, 3.066], [5.89, 4.432, 3.721], [0.244, 5.505, 5.846], [7.823, 10.653, 10.282], [10.863, 4.519, 9.304], [6.798, 5.186, 6.36], [4.561, 2.667, 4.941], [9.113, 4.18, 7.246]], "Si": [[4.943, 9.348, 7.595], [4.279, 9.349, 10.866], [7.855, 5.167, 7.571], [5.712, 5.112, 9.684], [0.099, 8.485, 8.84], [9.756, 4.973, 1.768], [8.148, 2.569, 0.845], [10.618, 10.74, 4.499]], "Zr": [[4.751, 1.243, 6.547], [10.698, 5.905, 7.691], [5.341, 6.8, 6.221], [1.697, 1.548, 4.864], [3.919, 1.983, 0.47], [6.113, 7.629, 3.037], [7.654, 5.082, 4.296], [5.738, 4.806, 1.455], [9.343, 2.208, 6.046], [2.105, 10.69, 2.079], [10.566, 8.208, 2.264], [9.767, 2.738, 9.085], [6.744, 1.131, 9.134], [0.454, 4.79, 4.018], [4.803, 10.211, 4.09], [3.073, 7.238, 9.089], [6.131, 2.234, 3.782], [6.851, 10.68, 1.232], [0.646, 5.668, 10.914], [9.805, 10.77, 0.103], [2.755, 7.46, 2.093], [3.741, 4.547, 3.908]]}}, "run_times": ["melt and quench on the learned potential PET-MAD-S 1.6 (with VASP's single points, to correct its pressure), 6 runs (100 atoms): 3,883 to 5,803 s each on 4 vCPUs (AMD EPYC, Intel Xeon).", "r²SCAN+rVV10 relaxation in VASP, 6 runs (100 atoms): 286 to 2,163 s each on 16 vCPUs (AMD EPYC, Intel Xeon).", "r²SCAN response to a field in VASP, 4 runs (100 atoms): 1,108 to 2,619 s each on 16 vCPUs (AMD EPYC, Intel Xeon).", "r²SCAN+rVV10 force constants in VASP, 4 runs (100 atoms): 503 to 1,012 s each on 16 vCPUs (AMD EPYC, Intel Xeon).", "r²SCAN+rVV10 elastic constants in VASP, 6 runs (100 atoms): 824 to 1,420 s each on 16 vCPUs (AMD EPYC, Intel Xeon).", "HSE06 levels in VASP, 4 runs (100 atoms): 339 to 445 s each on 16 vCPUs (AMD EPYC).", "r²SCAN optical spectrum in VASP, 4 runs (100 atoms): 784 to 2,139 s each on 16 vCPUs (AMD EPYC, Intel Xeon)."]}